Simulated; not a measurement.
{"formula": "ErNiAl2", "space_group": "Cmcm", "property": "orbital make-up of the electronic states", "method": {"name": "r²SCAN, with Löwdin's projections of the states", "program": "our DFT code", "known_error": "In our tests on 61 crystals, our DFT code and VASP agreed within 0.05 eV on a centre and 1 point on a share nine times in ten, but another choice of orbitals often changes a share by 10 to 60% of itself, and typically moves a centre by 0.1 eV, or by 0.3 for an early metal's d and 0.7 for a metal's p."}, "notes": ["Our DFT code projects the states on free atoms' orbitals, made orthogonal by Löwdin's method, and our own script averages over energy, so counts and shares are approximate.", "A shell's centre is the mean energy of the middle 80% of its filled states, over all its element's atoms, and its marks are the means around their 10% and 90% points. Its count includes its share of the bonds, so a formally empty shell has one too.", "Energies are from the Fermi level, and states are counted down to −12 eV, or −17 for Er 5d and Al 3p. A shell may have gaps between its marks, so its centre is a mean and needn't be a level. Weight in a distant band can pull a mark far out, and the centre too.", "Densities of states are of both spins, and are converged to about 5%, except beside narrow peaks and in dips. Those at the Fermi level are averaged over about 0.1 eV, so beside a steep edge they take in its tail.", "The rest of the states lies in shells that aren't named, such as most elements' outer s, or in no orbital, as between the atoms. Most metals' empty p shells aren't projected on, so their neighbours' counts and shares take in part of that weight.", "The d shell of Er is wide enough to take in part of the neighbours' states, so its weight in the filled states and at the Fermi level can be too high.", "The remaining notes are on the crystal's structure and ground state.", "Er is calculated as trivalent, with its 4f electrons held in the core, so their moment and levels are left out. Its PAW file is pslibrary's, regenerated with an added f projector that was set by agreement with VASP."], "structure": {"cell": {"a": 4.02, "b": 10.051, "c": 6.816}, "sites": [["Er", "4c", 0, 0.0613, 0.25], ["Ni", "4c", 0, 0.7848, 0.25], ["Al", "8f", 0, 0.3428, 0.0546]], "relaxed_in": "r²SCAN", "starting_structure": "a calculated one from the Materials Project"}, "values": {"filled_shells": {"Er 5d": {"electrons_per_atom": 2.2, "centre_eV": -2.31, "lower_mark_eV": -5.8, "upper_mark_eV": -0.3}, "Ni 3d": {"electrons_per_atom": 8.9, "centre_eV": -2.2, "lower_mark_eV": -3.3, "upper_mark_eV": -1.2}, "Al 3p": {"electrons_per_atom": 2.3, "centre_eV": -2.92, "lower_mark_eV": -6.5, "upper_mark_eV": -0.5}}, "states_at_the_fermi_level_per_eV_per_atom": 0.39, "mean_states_per_eV_per_atom_in_ranges_from_the_fermi_level": {"−1.5 to 0 eV": 0.66, "−0.3 to 0 eV": 0.54, "0 to 0.3 eV": 0.3, "0 to 1.5 eV": 0.43}, "shares_at_the_fermi_level_percent": {"Er 5d": 39, "Al 3p": 34, "Ni 3d": 16, "the rest": 11}, "states_at_the_fermi_level_per_eV_per_atom_of_its_element": {"Er 5d": 0.6, "Ni 3d": 0.25, "Al 3p": 0.26}}, "ground_state": {"method": "r²SCAN", "program": "our DFT code", "energy_above_hull_meV_per_atom": 0, "magnetic_order_without_4f_moments": "none"}, "notes_on_the_results": {"notes": ["Within 1.5 eV of the Fermi level the density of states, per eV and atom and averaged over about 0.1 eV, is highest (0.95) at +1.30 eV. Within 1.5 eV of the Fermi level it is lowest (0.23) at +0.50 eV."]}, "run_times": {"this_property": ["Our DFT code, r²SCAN single point with density of states (8 atoms, 500 k-points, 3,240-point k-mesh for the density of states): 16 s on 16 vCPUs (AMD EPYC)."]}}